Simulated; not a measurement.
{"formula": "LiTl2AcCl6", "space_group": "P2_1/c", "property": "relaxed structure and formation energy", "method": {"name": "r²SCAN+rVV10", "program": "our DFT code", "known_error": "On compounds with a large volume per atom in our tests, it missed measured formation enthalpies by 0.06 eV per atom and volumes by 1.7% on average."}, "notes": ["A learned potential took the relaxation's first steps, and DFT finished it. No distortion of lower symmetry was looked for, except any that an order of spins or orbitals brings, so the crystal may be unstable against one.", "The values with spin–orbit coupling rest on a further run, with no atom moved. All the others leave it out. In our tests on six compounds, our DFT code and VASP differed by 0.01 eV per atom on average in the coupling's effect on the formation energy.", "The hull is built from a list of measured and predicted phases of these elements, in the same method. Most of those were relaxed by a learned potential and then loosely by DFT, which in a few left the potential's cell as it was.", "Without spin–orbit coupling, which lowers free atoms of Tl, Pb, Bi and Po, the cohesive energy is too high.", "A label such as Cl1 counts that element's sites, in the structure's order.", "The formation energy is relative to bcc Li, hcp Tl, fcc Ac and Cl₂ molecules.", "Actinium has no stable isotope, so this crystal is radioactive.", "Without spin–orbit coupling, the gap in r²SCAN+rVV10 of a halide of Tl or Pb is typically about 10% too narrow.", "With spin–orbit coupling a gap in r²SCAN+rVV10 is usually too narrow, so it needn't be nearer the real one than the gap without."], "values": {"formation_energy_eV_per_atom": -2.023, "energy_above_hull_meV_per_atom": 86, "cohesive_energy_eV_per_atom": 3.83, "band_gap_eV": 4.6, "gap_is_direct": true, "least_direct_gap_eV": 4.6, "density_g_per_cm3": 4.96, "volume_Å3_per_atom": 28.65, "magnetic_order": "none", "formation_energy_with_spin_orbit_eV_per_atom": -1.984, "band_gap_with_spin_orbit_eV": 4.25, "least_direct_gap_with_spin_orbit_eV": 4.25, "dimensions_of_bonding": 3, "is_polar": false, "nearest_neighbours_Å": {"Li–Cl": 2.55, "Ac–Cl": 2.86, "Tl–Cl": 3.15}, "neighbours": {"Li": "6 Cl (2 at 2.55, 2 at 2.59 and 2 at 2.61 Å) [LiCl₆ octahedron]", "Tl": "8 Cl at 3.15 to 3.64 Å [1 more Cl at 4.20 Å]", "Ac": "6 Cl (2 at 2.86 and 4 at 2.87 Å) [AcCl₆ octahedron]", "Cl1": "1 Li at 2.61 Å, 1 Ac at 2.87 Å and 3 Tl (1 at 3.18, 1 at 3.47 and 1 at 3.53 Å)", "Cl2": "1 Li at 2.59 Å, 1 Ac at 2.87 Å and 3 Tl (1 at 3.17, 1 at 3.44 and 1 at 3.64 Å)", "Cl3": "1 Li at 2.55 Å, 1 Ac at 2.86 Å and 2 Tl at 3.15 and 3.23 Å"}, "lowest_mixture_of_other_formulas": [{"formula": "TlAcCl4", "space_group": "Pnma", "share_of_atoms": 0.6, "formation_energy_eV_per_atom": -2.4, "structure_is_from": "Alexandria"}, {"formula": "LiCl", "space_group": "Fm-3m", "share_of_atoms": 0.2, "formation_energy_eV_per_atom": -2.126, "structure_is_from": "the Materials Project"}, {"formula": "TlCl", "space_group": "Pm-3m", "share_of_atoms": 0.2, "formation_energy_eV_per_atom": -1.214, "structure_is_from": "the Materials Project"}], "energy_above_that_mixture_meV_per_atom": 86}, "structure": {"cell": {"a": 7.202, "b": 7.614, "c": 12.634, "beta": 124.21}, "sites": [["Li", "2a", 0, 0, 0], ["Tl", "4e", 0.2248, 0.0725, 0.7479], ["Ac", "2d", 0.5, 0, 0.5], ["Cl", "4e", 0.127, 0.2063, 0.4527], ["Cl", "4e", 0.2497, 0.683, 0.4532], ["Cl", "4e", 0.3312, 0.0187, 0.2339]], "relaxed_in": "r²SCAN+rVV10", "before_relaxation": {"source": "a calculated one from the Alexandria database", "space_group": "P2_1/c", "cell": {"a": 7.439, "b": 7.726, "c": 12.89, "beta": 124.54}, "sites": [["Li", "2a", 0, 0, 0], ["Tl", "4e", 0.2269, 0.0654, 0.7463], ["Ac", "2d", 0.5, 0, 0.5], ["Cl", "4e", 0.1399, 0.2094, 0.4521], ["Cl", "4e", 0.2422, 0.6937, 0.4519], ["Cl", "4e", 0.3319, 0.0235, 0.2369]]}}, "notes_on_the_results": {"notes": ["Through its 6 Cl, Li shares faces with 2 Tl, edges with 4 Tl, and corners with 2 Tl and 6 Ac. Through its 8 Cl, Tl shares faces with 1 Li and 1 Ac, edges with 2 Li, 4 Tl and 2 Ac, and corners with 1 Li, 6 Tl and 1 Ac. Through its 6 Cl, Ac shares faces with 2 Tl, edges with 4 Tl, and corners with 6 Li and 2 Tl.", "Another structure of this formula, one built by analogy with a form of LiTl₂YCl₆, in space group P-1, lies 9 meV per atom above the crystal.", "No moments survive from a start with parallel spins.", "The band gap is direct, at Γ."]}, "run_times": {"relaxation_and_ground_state": ["The learned potential PET-MAD, first guess at the structure, which DFT may not use (20 atoms): 16 s on 4 vCPUs (AMD EPYC).", "Our DFT code, r²SCAN+rVV10 single point (20 atoms, 24 k-points, spin-polarised): 49 s on 16 vCPUs (Intel Xeon).", "Our DFT code, r²SCAN+rVV10 single point (20 atoms, 12 k-points): 43 s on 4 vCPUs (Intel Xeon).", "Our DFT code, r²SCAN+rVV10 relaxation, 2 runs (20 atoms): 48 s (72 k-points, 2 steps) and 2.8 min (24 k-points, 10 steps) on 16 vCPUs (Intel Xeon).", "Our DFT code, r²SCAN+rVV10 single point with band energies, 2 runs (20 atoms, 24 k-points): 11 s (bands at 15 k-points) and 33 s (bands at 53 k-points) on 16 vCPUs.", "Our DFT code, r²SCAN+rVV10+SOC single point with band energies, 2 runs (20 atoms, 12 k-points): 1.9 min (bands at 12 k-points) and 40 min (with a search for the band edges over many further k-points) on 16 vCPUs (Intel Xeon).", "Together these used 13 vCPU-hours."]}}